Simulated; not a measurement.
{"formula": "MgHfMoO6", "space_group": "P4_2nm", "property": "piezoelectric response", "method": {"name": "r²SCAN, from the Berry phases and stresses of strained cells, the Born charges and the vibrations at Γ, at 0 K", "program": "dft", "known_error": "In our tests of r²SCAN on three crystals like wurtzite, d₃₃ was 2 to 20% from the measured one, and a soft crystal's coefficients, or those whose electrons' and atoms' parts largely cancel, can be much further off."}, "notes": ["The values leave out spin–orbit coupling.", "The remaining notes are on the crystal's structure and ground state.", "The gap in r²SCAN is typically 20 to 30% too narrow, by our tests."], "caution": "Some of these results are doubtful; see the notes after them.", "values": {"largest_longitudinal_e_C_per_m2": null, "largest_longitudinal_d_pC_per_N": null, "largest_shear_d_pC_per_N": null, "size_of_hydrostatic_d_pC_per_N": null, "largest_longitudinal_g_mV_m_per_N": null, "largest_thickness_coupling_k2_percent": null, "largest_shear_thickness_coupling_k2_percent": null, "largest_clamped_film_e31f_C_per_m2": null, "largest_harvesting_figure_GPa": null, "e_C_per_m2": null, "d_pC_per_N": null}, "structure": {"cell": {"a": 4.736, "c": 9.207}, "sites": [["Mg", "2a", 0, 0, 0], ["Hf", "2a", 0, 0, 0.3319], ["Mo", "2a", 0, 0, 0.6672], ["O", "4c", 0.1904, 0.1904, 0.5139], ["O", "4c", 0.1921, 0.1921, 0.8217], ["O", "4c", 0.2119, 0.2119, 0.1702]], "relaxed_in": "r²SCAN", "starting_structure": "a calculated one from the Alexandria database"}, "ground_state": {"method": "r²SCAN", "program": "dft", "energy_above_hull_meV_per_atom": 98, "magnetic_order": "none"}, "notes_on_the_results": {"notes": ["No reliable coefficients were found. The lowest vibration at Γ has a frequency of 7i cm⁻¹, which is within its error of zero, so the calculation can't tell whether the crystal would distort. That vibration's kinetic energy is 70% Hf and 28% Mo."]}, "run_times": {"this_property": ["r²SCAN DFPT Γ-point phonons, permittivity and Born charges with their ground state (18 atoms, 64 k-points, further k-points of its own for the field's response): 77 s on 16 vCPUs (Intel Xeon).", "r²SCAN DFPT Γ-point phonons with their ground state (18 atoms, 294 k-points): 3.0 min on 16 vCPUs (AMD EPYC).", "Together these used 69 vCPU-minutes."]}}